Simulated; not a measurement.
{"formula": "Sr2FeO4", "space_group": "P2_1/c", "property": "magnetic ground state among collinear orders", "method": {"name": "r²SCAN+U (U = 2.5 eV on Fe)", "program": "dft", "known_error": "On oxides and halides with a U in our tests, it told rightly whether a magnet has a net moment or is an antiferromagnet in 158 of 184, missed measured ordered moments by 0.3 μB on average, and gave an order to 10 of 11 that really have none. Its competing phases and elements may have used any of our builds. Put on one zero, their energies agreed within 0.13 meV per atom in nine of ten, but about one magnetic run in fifty ended in another state."}, "notes": ["The moments are spins alone, and a site's is that within a sphere whose radius is about 0.4 of its atom's shortest bond.", "A label such as O1 counts that element's sites, in the structure's order.", "In our tests on oxides, the gap in r²SCAN with a U missed measured ones by 0.5 eV on average, and was about as often too wide as too narrow."], "caution": "Some of these results are doubtful; see the notes after them.", "structure": {"cell": {"a": 6.024, "b": 7.29, "c": 10.713, "beta": 117.36}, "sites": [["Sr", "4e", 0.0098, 0.0084, 0.3012], ["Sr", "4e", 0.3047, 0.6513, 0.5702], ["Fe", "4e", 0.351, 0.2204, 0.5852], ["O", "4e", 0.1293, 0.1728, 0.1294], ["O", "4e", 0.2771, 0.1537, 0.926], ["O", "4e", 0.2822, 0.5146, 0.0872], ["O", "4e", 0.3152, 0.7339, 0.8215]], "relaxed_in": "r²SCAN+U (U = 2.5 eV on Fe)", "starting_structure": "a guess, made by putting other elements into another crystal's structure, and relaxing or resizing it with learned potentials"}, "values": {"magnetic_order": "antiferromagnetic", "kind_of_order_is_decided_in_this_method": true, "net_moment_μB_per_formula_unit": 0.0, "site_moments_μB": {"Fe": [3.01, -3.01], "O1": [0.09, -0.09], "O2": [0.11, -0.11], "O3": [0.13, -0.13], "O4": [0.11, -0.11]}, "list_of_orders": [{"order": "the ground state's order (spins opposed in all of the Fe–Fe pairs at 4.46 Å, half at 4.81 Å and none at 4.94 Å)", "energy_meV_per_magnetic_atom": -4.2}, {"order": "spins opposed in none of the Fe–Fe pairs at 4.46 Å, none at 4.81 Å and all at 4.94 Å", "energy_meV_per_magnetic_atom": -3.8}, {"order": "spins opposed in none of the Fe–Fe pairs at 4.46 Å, all at 4.81 Å and all at 4.94 Å", "energy_meV_per_magnetic_atom": -3.3}, {"order": "spins opposed in all of the Fe–Fe pairs at 4.46 Å, none at 4.81 Å and all at 4.94 Å", "energy_meV_per_magnetic_atom": -3.1}, {"order": "parallel spins", "energy_meV_per_magnetic_atom": 0}]}, "ground_state": {"method": "r²SCAN+U", "program": "dft", "energy_above_hull_meV_per_atom": 86}, "notes_on_the_results": {"notes": ["By their coarse meshes of k-points, the list's energies can be several meV off.", "The crystal lies 86 meV per atom above another structure of this formula, one from the Materials Project in space group I4/mmm.", "Spins are opposed in all of the Fe–Fe pairs at 4.46 Å and in half at 4.81 Å.", "This is the lowest state found from 14 collinear starts. The list's distances and energies, per Fe, are from rougher runs with fewer k-points, on the structure relaxed from parallel spins. With the full k-points, and relaxed only where that promised a gain, this state lies 4.2 meV per Fe below parallel spins. Relaxing this order promised next to no gain, so its structure is the one to which the parallel start relaxed. The list leaves out further states, from −2.2 up.", "The electrons with a U may settle in several states, and this is the lowest that a search found in this cell."]}}